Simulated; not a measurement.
{"formula": "ScMnRuSi2", "space_group": "I-4m2", "property": "orbital make-up of the electronic states", "method": {"name": "r²SCAN, with Löwdin's projections of the states", "program": "our DFT code", "known_error": "In our tests on 61 crystals, our DFT code and VASP agreed within 0.05 eV on a centre and 1 point on a share nine times in ten, but another choice of orbitals often changes a share by 10 to 60% of itself, and typically moves a centre by 0.1 eV, or by 0.3 for an early metal's d and 0.7 for a metal's p."}, "notes": ["Our DFT code projects the states on free atoms' orbitals, made orthogonal by Löwdin's method, and our own script averages over energy, so counts and shares are approximate.", "A shell's centre is the mean energy of the middle 80% of its filled states, over all its element's atoms, and its marks are the means around their 10% and 90% points. Its count includes its share of the bonds, so a formally empty shell has one too.", "Energies are from the Fermi level, and states are counted down to −12 eV, or −17 for Sc 3d and Si 3p. A shell may have gaps between its marks, so its centre is a mean and needn't be a level. Weight in a distant band can pull a mark far out, and the centre too.", "Densities of states are of both spins, and are converged to about 5%, except beside narrow peaks and in dips. Those at the Fermi level are averaged over about 0.1 eV, so beside a steep edge they take in its tail.", "The rest of the states lies in shells that aren't named, such as most elements' outer s, or in no orbital, as between the atoms. Most metals' empty p shells aren't projected on, so their neighbours' counts and shares take in part of that weight.", "The d shell of Sc is wide enough to take in part of the neighbours' states, so its weight in the filled states and at the Fermi level can be too high.", "The remaining notes are on the crystal's structure and ground state.", "r²SCAN can give a metal moments that are too large, or that the real one lacks, and can choose the wrong order."], "structure": {"cell": {"a": 3.88, "c": 10.178}, "sites": [["Sc", "2a", 0, 0, 0], ["Mn", "2c", 0, 0.5, 0.25], ["Ru", "2d", 0, 0.5, 0.75], ["Si", "4e", 0, 0, 0.3848]], "relaxed_in": "r²SCAN", "starting_structure": "a calculated one from the Alexandria database"}, "values": {"filled_shells": {"Sc 3d": {"electrons_per_atom": 1.8, "centre_eV": -2.09, "lower_mark_eV": -6.3, "upper_mark_eV": -0.3}, "Mn 3d": {"electrons_per_atom": 5.7, "centre_eV": -2.73, "lower_mark_eV": -4.7, "upper_mark_eV": -1.0}, "Ru 4d": {"electrons_per_atom": 7.6, "centre_eV": -2.78, "lower_mark_eV": -5.3, "upper_mark_eV": -0.9}, "Si 3p": {"electrons_per_atom": 3.1, "centre_eV": -3.71, "lower_mark_eV": -6.5, "upper_mark_eV": -1.2}}, "states_at_the_fermi_level_per_eV_per_atom": 0.31, "mean_states_per_eV_per_atom_in_ranges_from_the_fermi_level": {"−1.5 to 0 eV": 0.67, "−0.3 to 0 eV": 0.38, "0 to 0.3 eV": 0.27, "0 to 1.5 eV": 0.64}, "shares_at_the_fermi_level_percent": {"Sc 3d": 29, "Ru 4d": 27, "Si 3p": 17, "Mn 3d": 16, "the rest": 11}, "states_at_the_fermi_level_per_eV_per_atom_of_its_element": {"Sc 3d": 0.45, "Mn 3d": 0.26, "Ru 4d": 0.43, "Si 3p": 0.13}}, "ground_state": {"method": "r²SCAN", "program": "our DFT code", "energy_above_hull_meV_per_atom": 18, "magnetic_order": "ferromagnetic"}, "notes_on_the_results": {"notes": ["Within 1.5 eV of the Fermi level the density of states, per eV and atom and averaged over about 0.1 eV, is highest (1.13) at −1.45 eV. It stays above half of that from −1.68 to −0.83 eV, which reaches beyond those 1.5 eV. Within 1.5 eV of the Fermi level it is lowest (0.24) at +0.30 eV."]}, "run_times": {"this_property": ["Our DFT code, r²SCAN single point with density of states (5 atoms, 10×10×10 k-mesh, 18×18×18 k-mesh for the density of states, spin-polarised): 34 s on 16 vCPUs (AMD EPYC)."]}}